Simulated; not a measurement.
{"formula": "Rb4NaCd3F12", "space_group": "Im-3m", "property": "band gap", "method": {"name": "HSE06, without phonons or spin–orbit coupling", "program": "dft", "known_error": "In our tests HSE06 and r²SCAN disagreed on which magnets are half-metals, as on Co₂MnSi and Co₂FeSi, and we have no test of one spin's gap against measurement."}, "notes": ["HSE06 exaggerates a metal's splitting of the spins, and can make a half-metal of one that really has no such gap, or no moments.", "The calculation keeps the crystal's symmetry, so it could miss a gap that needs orbitals or charges to order, or atoms to pair.", "The remaining notes are on the crystal's structure and ground state.", "Without a U, r²SCAN can turn an insulating oxide or halide with moments into a metal.", "r²SCAN can give a metal moments that are too large, or that the real one lacks, and can choose the wrong order."], "caution": "The crystal's structure or ground state is in some doubt; see the notes after the results.", "structure": {"cell": {"a": 8.769}, "sites": [["Rb", "8c", 0.25, 0.25, 0.25], ["Na", "2a", 0, 0, 0], ["Cd", "6b", 0, 0.5, 0.5], ["F", "12d", 0.25, 0, 0.5], ["F", "12e", 0.2576, 0, 0]], "relaxed_in": "r²SCAN", "starting_structure": "a calculated one from the Alexandria database"}, "values": {"band_gap_eV": 0.0, "gap_of_one_spin_eV": 6.4}, "ground_state": {"method": "r²SCAN", "program": "dft", "energy_above_hull_meV_per_atom": 0, "band_gap_eV": 0.0, "magnetic_order": "ferromagnetic", "kind_of_order_is_decided_in_this_method": false}, "notes_on_the_results": {"notes": ["It is a half-metal in HSE06: the majority spin has a gap of 6.40 eV, with the Fermi level about 0.5 eV above the gap's lower edge.", "In r²SCAN it is a half-metal too.", "The remaining notes are on the crystal's structure and ground state.", "The ground state's Fermi level lies about 0.1 eV below a gap of about 4.8 eV, with 1 hole between them for every 20 atoms. A functional without exact exchange, or a high symmetry, can spread out a carrier that the real crystal traps."]}, "run_times": {"this_property": ["HSE06 single point with band energies (20 atoms, 4×4×4 k-mesh, bands at 3 k-points, spin-polarised): 89 s on 16 vCPUs (Intel Xeon)."]}}